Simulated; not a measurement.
{"material": "amorphous Ta₀.₈Mg₀.₂O₁.₆N₀.₄ on GaN", "family": "amorphous insulators on GaN and silicon carbide", "design": {"channel": "GaN", "host": "Ta", "guest": "Mg", "share": 0.2, "nitrogen": 0.2}, "what": "one periodic stack of amorphous Ta₀.₈Mg₀.₂O₁.₆N₀.₄ and GaN(0001), with two interfaces", "formula": "Ga120Mg7Ta28H18N136O62", "method": "Quenched from the melt with the learned potential PET-MAD, and partly relaxed in r²SCAN with the channel's inner planes held. The barriers use this stack's line-up, HSE06 edges for the channel, and dielectric-dependent PBE0 edges for the vibrating glass. The channel is two mirrored halves, whose backs are capped with hydrogen and face each other across a gap.", "check_against_measurements": {"summary": "Barriers for holes were compared with 18 photoemission values from three groups, mostly of simple oxides on GaN. A change of insulator within one group's values was 0.63 eV off, against 1.03 eV for predicting no change, but among the metal oxides alone it was hardly better than predicting no change. Barriers for electrons failed the same check (1.6 eV off, no better than no change), and oxynitrides, the interface's own dipole and the other properties are unchecked.", "properties": {"barrier for holes": {"bar": "missed, with an error in a change of 0.63 eV, where 0.5 was allowed and predicting no change gives 1.03", "least_change_taken_as_resolved": "0.65 eV"}}, "failed": {"barrier for electrons": "an error in a change of 1.63 eV, against a bar of 0.50 and 1.60 for predicting no change"}}, "known_limit": "Against 12 measured cases on GaN and SiC, ten of this method's conduction edges were within about 0.8 eV, as often high as low. MgO's was about 3 eV too low, and that of an oxide of Al and Ti 1.5 eV too high. So a change in the barrier for electrons between insulators was no better than predicting none.", "caveats": ["By our own rule, a cell is partly crystallised if its cations' strongest Bragg peak is over half a perfect crystal's. Glassy ones have 0.15 to 0.4 of it, and some lie between.", "The hybrid's gaps of these glasses can miss those of real films by about 2 eV either way. Silica's is 9.9 eV against a measured 8.9 (Afanas'ev and Stesmans, 2000), and MgO's barriers on GaN are 2.3 eV for holes and 0.1 for electrons, against a measured 1.2 and 2.8 (Supardan and colleagues, 2019)."], "against_photoemission": "This very pair wasn't compared. In the check's Ta₂O₅ on GaN, the insulator's conduction edge over the channel's valence edge is 0.78 eV above one group's measured value, and the barrier for holes is 0.44 eV above one group's measured value. Nitrogen moves the valence edge, and this design may miss by another amount.", "quench_ps": 13.8, "partly_crystallised": false, "strongest_bragg_peak_of_the_cations": 0.216, "barriers_ev": {"electrons": 1.047, "holes": 0.247}, "r2scan_gap_at_one_k_point_ev": 2.05, "largest_force_left_ev_angstrom": 0.072, "structure_from_learned_potential": {"lattice_angstrom": [[9.567, 5.524, 0.0], [-9.567, 5.524, 0.0], [0.0, 0.0, 45.667]], "sites_fractional": [["Ga", 0.0004, 0.4983, 0.6118], ["Ga", 0.1674, 0.8365, 0.6079], ["Ga", 0.0006, 0.0054, 0.6177], ["Ga", 0.1689, 0.335, 0.6122], ["Ga", 0.3386, 0.6697, 0.6159], ["Ga", 0.3253, 0.1606, 0.6132], ["Ga", 0.5007, 0.4992, 0.6141], ["Ga", 0.6653, 0.8337, 0.6111], ["Ga", 0.5006, 0.0076, 0.616], ["Ga", 0.672, 0.336, 0.616], ["Ga", 0.8351, 0.6626, 0.6161], ["Ga", 0.8317, 0.1642, 0.6145], ["N", 0.1707, 0.6694, 0.6003], ["N", 0.335, 0.9995, 0.5986], ["N", 0.1624, 0.1662, 0.5995], ["N", 0.337, 0.5036, 0.5997], ["N", 0.4982, 0.8387, 0.6007], ["N", 0.4992, 0.3297, 0.6024], ["N", 0.6697, 0.6657, 0.6006], ["N", 0.8344, 0.9995, 0.6], ["N", 0.6676, 0.169, 0.6007], ["N", 0.8341, 0.4994, 0.5991], ["N", 0.9989, 0.8366, 0.6021], ["N", 0.9982, 0.3294, 0.5996], ["Ga", 0.1678, 0.666, 0.5568], ["Ga", 0.3353, 0.001, 0.5563], ["Ga", 0.1653, 0.1659, 0.5573], ["Ga", 0.3341, 0.5007, 0.5573], ["Ga", 0.499, 0.8344, 0.5577], ["Ga", 0.5005, 0.3329, 0.5582], ["Ga", 0.6674, 0.6661, 0.5576], ["Ga", 0.8344, 0.0008, 0.5575], ["Ga", 0.667, 0.1672, 0.558], ["Ga", 0.8327, 0.4996, 0.5572], ["Ga", 0.9978, 0.8341, 0.5577], ["Ga", 0.9991, 0.3317, 0.5571], ["N", 0.0, 0.5, 0.5435], ["N", 0.1667, 0.8333, 0.5435], ["N", 0.0, 0.0, 0.5435], ["N", 0.1667, 0.3333, 0.5435], ["N", 0.3333, 0.6667, 0.5435], ["N", 0.3333, 0.1667, 0.5435], ["N", 0.5, 0.5, 0.5435], ["N", 0.6667, 0.8333, 0.5435], ["N", 0.5, 0.0, 0.5435], ["N", 0.6667, 0.3333, 0.5435], ["N", 0.8333, 0.6667, 0.5435], ["N", 0.8333, 0.1667, 0.5435], ["Ga", 0.0, 0.5, 0.5006], ["Ga", 0.1667, 0.8333, 0.5006], ["Ga", 0.0, 0.0, 0.5006], ["Ga", 0.1667, 0.3333, 0.5006], ["Ga", 0.3333, 0.6667, 0.5006], ["Ga", 0.3333, 0.1667, 0.5006], ["Ga", 0.5, 0.5, 0.5006], ["Ga", 0.6667, 0.8333, 0.5006], ["Ga", 0.5, 0.0, 0.5006], ["Ga", 0.6667, 0.3333, 0.5006], ["Ga", 0.8333, 0.6667, 0.5006], ["Ga", 0.8333, 0.1667, 0.5006], ["N", 0.1667, 0.6667, 0.4866], ["N", 0.3333, 1.0, 0.4866], ["N", 0.1667, 0.1667, 0.4866], ["N", 0.3333, 0.5, 0.4866], ["N", 0.5, 0.8333, 0.4866], ["N", 0.5, 0.3333, 0.4866], ["N", 0.6667, 0.6667, 0.4866], ["N", 0.8333, 1.0, 0.4866], ["N", 0.6667, 0.1667, 0.4866], ["N", 0.8333, 0.5, 0.4866], ["N", 0.0, 0.8333, 0.4866], ["N", 1.0, 0.3333, 0.4866], ["Ga", 0.1667, 0.6667, 0.4438], ["Ga", 0.3333, 1.0, 0.4438], ["Ga", 0.1667, 0.1667, 0.4438], ["Ga", 0.3333, 0.5, 0.4438], ["Ga", 0.5, 0.8333, 0.4438], ["Ga", 0.5, 0.3333, 0.4438], ["Ga", 0.6667, 0.6667, 0.4438], ["Ga", 0.8333, 1.0, 0.4438], ["Ga", 0.6667, 0.1667, 0.4438], ["Ga", 0.8333, 0.5, 0.4438], ["Ga", 0.0, 0.8333, 0.4438], ["Ga", 1.0, 0.3333, 0.4438], ["N", 0.0, 0.5, 0.4298], ["N", 0.1667, 0.8333, 0.4298], ["N", 0.0, 0.0, 0.4298], ["N", 0.1667, 0.3333, 0.4298], ["N", 0.3333, 0.6667, 0.4298], ["N", 0.3333, 0.1667, 0.4298], ["N", 0.5, 0.5, 0.4298], ["N", 0.6667, 0.8333, 0.4298], ["N", 0.5, 0.0, 0.4298], ["N", 0.6667, 0.3333, 0.4298], ["N", 0.8333, 0.6667, 0.4298], ["N", 0.8333, 0.1667, 0.4298], ["Ga", 0.0, 0.5, 0.3869], ["Ga", 0.1667, 0.8333, 0.3869], ["Ga", 0.0, 0.0, 0.3869], ["Ga", 0.1667, 0.3333, 0.3869], ["Ga", 0.3333, 0.6667, 0.3869], ["Ga", 0.3333, 0.1667, 0.3869], ["Ga", 0.5, 0.5, 0.3869], ["Ga", 0.6667, 0.8333, 0.3869], ["Ga", 0.5, 0.0, 0.3869], ["Ga", 0.6667, 0.3333, 0.3869], ["Ga", 0.8333, 0.6667, 0.3869], ["Ga", 0.8333, 0.1667, 0.3869], ["N", 0.1667, 0.6667, 0.3729], ["N", 0.3333, 1.0, 0.3729], ["N", 0.1667, 0.1667, 0.3729], ["N", 0.3333, 0.5, 0.3729], ["N", 0.5, 0.8333, 0.3729], ["N", 0.5, 0.3333, 0.3729], ["N", 0.6667, 0.6667, 0.3729], ["N", 0.8333, 1.0, 0.3729], ["N", 0.6667, 0.1667, 0.3729], ["N", 0.8333, 0.5, 0.3729], ["N", 0.0, 0.8333, 0.3729], ["N", 1.0, 0.3333, 0.3729], ["H", 0.3333, 1.0, 0.3506], ["H", 0.1667, 0.1667, 0.3506], ["H", 0.3333, 0.5, 0.3506], ["H", 0.5, 0.8333, 0.3506], ["H", 0.6667, 0.6667, 0.3506], ["H", 0.6667, 0.1667, 0.3506], ["H", 0.8333, 0.5, 0.3506], ["H", 0.0, 0.8333, 0.3506], ["H", 1.0, 0.3333, 0.3506], ["Ga", 0.0026, 0.5028, 0.0004], ["Ga", 0.1698, 0.8383, 0.0027], ["Ga", 0.004, 0.001, 0.0001], ["Ga", 0.1701, 0.3359, 0.0002], ["Ga", 0.339, 0.6756, 0.9979], ["Ga", 0.3347, 0.1664, 0.0001], ["Ga", 0.5062, 0.5038, 0.0012], ["Ga", 0.6658, 0.8334, 0.0016], ["Ga", 0.5034, 0.0042, 0.0001], ["Ga", 0.6659, 0.333, 0.0003], ["Ga", 0.8363, 0.6741, 0.0017], ["Ga", 0.837, 0.1714, 0.0004], ["N", 0.1699, 0.6686, 0.0136], ["N", 0.3379, 0.0039, 0.015], ["N", 0.1701, 0.1699, 0.0136], ["N", 0.3372, 0.5059, 0.0121], ["N", 0.5006, 0.837, 0.0149], ["N", 0.4995, 0.3336, 0.0143], ["N", 0.6683, 0.669, 0.0158], ["N", 0.8366, 0.0033, 0.0135], ["N", 0.6706, 0.1695, 0.0144], ["N", 0.834, 0.5024, 0.0126], ["N", 0.0034, 0.8366, 0.0159], ["N", 0.0048, 0.3378, 0.0146], ["Ga", 0.1677, 0.6667, 0.0567], ["Ga", 0.3346, 0.0009, 0.0573], ["Ga", 0.1672, 0.1669, 0.0567], ["Ga", 0.3339, 0.5014, 0.0562], ["Ga", 0.4996, 0.8336, 0.057], ["Ga", 0.4997, 0.3329, 0.057], ["Ga", 0.6668, 0.667, 0.0577], ["Ga", 0.834, 0.0006, 0.0566], ["Ga", 0.6671, 0.1666, 0.057], ["Ga", 0.8334, 0.5002, 0.0565], ["Ga", 0.0004, 0.834, 0.0578], ["Ga", 0.0006, 0.3338, 0.057], ["N", 0.0, 0.5, 0.0709], ["N", 0.1667, 0.8333, 0.0709], ["N", 0.0, 0.0, 0.0709], ["N", 0.1667, 0.3333, 0.0709], ["N", 0.3333, 0.6667, 0.0709], ["N", 0.3333, 0.1667, 0.0709], ["N", 0.5, 0.5, 0.0709], ["N", 0.6667, 0.8333, 0.0709], ["N", 0.5, 0.0, 0.0709], ["N", 0.6667, 0.3333, 0.0709], ["N", 0.8333, 0.6667, 0.0709], ["N", 0.8333, 0.1667, 0.0709], ["Ga", 0.0, 0.5, 0.1137], ["Ga", 0.1667, 0.8333, 0.1137], ["Ga", 0.0, 0.0, 0.1137], ["Ga", 0.1667, 0.3333, 0.1137], ["Ga", 0.3333, 0.6667, 0.1137], ["Ga", 0.3333, 0.1667, 0.1137], ["Ga", 0.5, 0.5, 0.1137], ["Ga", 0.6667, 0.8333, 0.1137], ["Ga", 0.5, 0.0, 0.1137], ["Ga", 0.6667, 0.3333, 0.1137], ["Ga", 0.8333, 0.6667, 0.1137], ["Ga", 0.8333, 0.1667, 0.1137], ["N", 0.1667, 0.6667, 0.1278], ["N", 0.3333, 1.0, 0.1278], ["N", 0.1667, 0.1667, 0.1278], ["N", 0.3333, 0.5, 0.1278], ["N", 0.5, 0.8333, 0.1278], ["N", 0.5, 0.3333, 0.1278], ["N", 0.6667, 0.6667, 0.1278], ["N", 0.8333, 1.0, 0.1278], ["N", 0.6667, 0.1667, 0.1278], ["N", 0.8333, 0.5, 0.1278], ["N", 0.0, 0.8333, 0.1278], ["N", 1.0, 0.3333, 0.1278], ["Ga", 0.1667, 0.6667, 0.1706], ["Ga", 0.3333, 1.0, 0.1706], ["Ga", 0.1667, 0.1667, 0.1706], ["Ga", 0.3333, 0.5, 0.1706], ["Ga", 0.5, 0.8333, 0.1706], ["Ga", 0.5, 0.3333, 0.1706], ["Ga", 0.6667, 0.6667, 0.1706], ["Ga", 0.8333, 1.0, 0.1706], ["Ga", 0.6667, 0.1667, 0.1706], ["Ga", 0.8333, 0.5, 0.1706], ["Ga", 0.0, 0.8333, 0.1706], ["Ga", 1.0, 0.3333, 0.1706], ["N", 0.0, 0.5, 0.1846], ["N", 0.1667, 0.8333, 0.1846], ["N", 0.0, 0.0, 0.1846], ["N", 0.1667, 0.3333, 0.1846], ["N", 0.3333, 0.6667, 0.1846], ["N", 0.3333, 0.1667, 0.1846], ["N", 0.5, 0.5, 0.1846], ["N", 0.6667, 0.8333, 0.1846], ["N", 0.5, 0.0, 0.1846], ["N", 0.6667, 0.3333, 0.1846], ["N", 0.8333, 0.6667, 0.1846], ["N", 0.8333, 0.1667, 0.1846], ["Ga", 0.0, 0.5, 0.2275], ["Ga", 0.1667, 0.8333, 0.2275], ["Ga", 0.0, 0.0, 0.2275], ["Ga", 0.1667, 0.3333, 0.2275], ["Ga", 0.3333, 0.6667, 0.2275], ["Ga", 0.3333, 0.1667, 0.2275], ["Ga", 0.5, 0.5, 0.2275], ["Ga", 0.6667, 0.8333, 0.2275], ["Ga", 0.5, 0.0, 0.2275], ["Ga", 0.6667, 0.3333, 0.2275], ["Ga", 0.8333, 0.6667, 0.2275], ["Ga", 0.8333, 0.1667, 0.2275], ["N", 0.1667, 0.6667, 0.2415], ["N", 0.3333, 1.0, 0.2415], ["N", 0.1667, 0.1667, 0.2415], ["N", 0.3333, 0.5, 0.2415], ["N", 0.5, 0.8333, 0.2415], ["N", 0.5, 0.3333, 0.2415], ["N", 0.6667, 0.6667, 0.2415], ["N", 0.8333, 1.0, 0.2415], ["N", 0.6667, 0.1667, 0.2415], ["N", 0.8333, 0.5, 0.2415], ["N", 0.0, 0.8333, 0.2415], ["N", 1.0, 0.3333, 0.2415], ["H", 0.3333, 1.0, 0.2638], ["H", 0.1667, 0.1667, 0.2638], ["H", 0.3333, 0.5, 0.2638], ["H", 0.5, 0.8333, 0.2638], ["H", 0.6667, 0.6667, 0.2638], ["H", 0.6667, 0.1667, 0.2638], ["H", 0.8333, 0.5, 0.2638], ["H", 0.0, 0.8333, 0.2638], ["H", 1.0, 0.3333, 0.2638], ["O", 0.6412, 0.7632, 0.8263], ["O", 0.0798, 0.094, 0.764], ["N", 0.0226, 0.494, 0.6524], ["Ta", 0.5624, 0.5147, 0.9221], ["O", 0.3889, 0.2914, 0.7599], ["O", 0.9698, 0.6372, 0.8629], ["O", 0.4077, 0.7978, 0.899], ["Ta", 0.3267, 0.5491, 0.8182], ["N", 0.5064, 0.1274, 0.7144], ["O", 0.6465, 0.3212, 0.7555], ["N", 0.6505, 0.8275, 0.9605], ["O", 0.9263, 0.1384, 0.8207], ["Ta", 0.3604, 0.0095, 0.811], ["O", 0.69, 0.453, 0.8197], ["O", 0.3137, 0.046, 0.9089], ["O", 0.2696, 0.8614, 0.8398], ["O", 0.9648, 0.0177, 0.6575], ["N", 0.3496, 0.651, 0.6577], ["O", 0.8567, 0.6314, 0.6543], ["Ta", 0.7671, 0.6752, 0.727], ["O", 0.0119, 0.9896, 0.96], ["Ta", 0.3169, 0.6063, 0.8867], ["Ta", 0.8143, 0.9363, 0.8312], ["O", 0.2047, 0.5048, 0.7501], ["N", 0.4548, 0.5547, 0.7877], ["Ta", 0.0572, 0.9086, 0.7799], ["Mg", 0.1116, 0.7446, 0.7205], ["O", 0.9384, 0.2361, 0.9045], ["O", 0.8998, 0.6346, 0.7103], ["Mg", 0.1611, 0.6831, 0.9383], ["Ta", 0.5427, 0.0023, 0.7397], ["O", 0.0213, 0.7614, 0.808], ["Ta", 0.9767, 0.3045, 0.8013], ["O", 0.9138, 0.8843, 0.8531], ["Ta", 0.5265, 0.8714, 0.9383], ["O", 0.714, 0.3504, 0.6561], ["Ta", 0.7875, 0.9772, 0.6787], ["O", 0.4103, 0.8118, 0.7376], ["Ta", 0.3472, 0.0606, 0.6818], ["O", 0.4139, 0.5883, 0.7118], ["O", 0.1578, 0.3326, 0.9588], ["O", 0.323, 0.6891, 0.7932], ["Ta", 0.7787, 0.4389, 0.7801], ["O", 0.1448, 0.8498, 0.7554], ["Ta", 0.3846, 0.6359, 0.7547], ["O", 0.0228, 0.5062, 0.959], ["Ta", 0.4912, 0.1686, 0.9358], ["O", 0.8676, 0.2198, 0.9609], ["O", 0.2479, 0.08, 0.6483], ["Ta", 0.9966, 0.3867, 0.7306], ["O", 0.1678, 0.8423, 0.9626], ["O", 0.9795, 0.9288, 0.9105], ["O", 0.4635, 0.0193, 0.7764], ["Mg", 0.2373, 0.2406, 0.7863], ["O", 0.7104, 0.7697, 0.6967], ["O", 0.0991, 0.7864, 0.9113], ["O", 0.569, 0.0879, 0.904], ["Ta", 0.7521, 0.1208, 0.8904], ["Ta", 0.0218, 0.3486, 0.9393], ["Mg", 0.1381, 0.1881, 0.6816], ["O", 0.8388, 0.7197, 0.9631], ["O", 0.416, 0.5448, 0.9121], ["Ta", 0.8116, 0.8345, 0.9375], ["N", 0.485, 0.1344, 0.8396], ["O", 0.5146, 0.5172, 0.655], ["O", 0.7935, 0.1247, 0.6546], ["O", 0.0115, 0.4954, 0.8152], ["Ta", 0.8894, 0.0333, 0.7533], ["N", 0.8484, 0.8968, 0.7901], ["Ta", 0.1728, 0.4965, 0.6742], ["O", 0.2261, 0.6178, 0.8513], ["Ta", 0.515, 0.6557, 0.6769], ["N", 0.5112, 0.013, 0.9581], ["O", 0.2191, 0.8864, 0.6927], ["N", 0.178, 0.3706, 0.8093], ["O", 0.1554, 0.5186, 0.9106], ["O", 0.3988, 0.5436, 0.8569], ["Mg", 0.9251, 0.7623, 0.8842], ["O", 0.5318, 0.3364, 0.9108], ["O", 0.4895, 0.0584, 0.6545], ["O", 0.7241, 0.0201, 0.8569], ["Mg", 0.6703, 0.1747, 0.6804], ["O", 0.7063, 0.0217, 0.7573], ["Ta", 0.8772, 0.4945, 0.6776], ["O", 0.913, 0.061, 0.7113], ["O", 0.3529, 0.7169, 0.9569], ["O", 0.7132, 0.9587, 0.9145], ["N", 0.7726, 0.2748, 0.8054], ["O", 0.3285, 0.1359, 0.959], ["Ta", 0.1427, 0.9499, 0.9322], ["O", 0.9109, 0.8599, 0.7397], ["O", 0.1016, 0.573, 0.7053], ["N", 0.9582, 0.2421, 0.761], ["Ta", 0.6742, 0.291, 0.837], ["O", 0.6468, 0.9922, 0.7009], ["N", 0.8402, 0.3398, 0.7056], ["Ta", 0.6616, 0.6909, 0.7879], ["O", 0.1096, 0.3435, 0.7032], ["O", 0.1791, 0.3446, 0.6524], ["Mg", 0.3892, 0.9781, 0.8765], ["O", 0.6446, 0.8287, 0.6517], ["O", 0.7677, 0.2898, 0.8714], ["Ta", 0.4806, 0.2962, 0.7271], ["O", 0.9465, 0.4883, 0.7596], ["N", 0.7608, 0.6085, 0.7695], ["O", 0.622, 0.7403, 0.7515], ["N", 0.3258, 0.212, 0.6998], ["O", 0.6075, 0.4915, 0.716], ["N", 0.7295, 0.6792, 0.9097], ["Ta", 0.0868, 0.6703, 0.8334], ["O", 0.5393, 0.504, 0.9617], ["O", 0.6269, 0.2978, 0.9608], ["N", 0.2201, 0.0511, 0.8026]]}, "structure_after_r2scan": {"lattice_angstrom": [[9.567, 5.524, 0.0], [-9.567, 5.524, 0.0], [0.0, 0.0, 45.667]], "sites_fractional": [["Ga", 0.001, 0.4998, 0.6124], ["Ga", 0.1713, 0.8513, 0.6132], ["Ga", 0.9963, 0.0004, 0.618], ["Ga", 0.1675, 0.3341, 0.613], ["Ga", 0.334, 0.6687, 0.6157], ["Ga", 0.3226, 0.151, 0.6127], ["Ga", 0.4973, 0.4967, 0.6141], ["Ga", 0.6629, 0.8303, 0.6114], ["Ga", 0.5001, 0.0054, 0.6145], ["Ga", 0.6704, 0.3342, 0.6157], ["Ga", 0.8349, 0.6611, 0.6157], ["Ga", 0.8305, 0.163, 0.6146], ["N", 0.169, 0.6756, 0.6017], ["N", 0.3397, 0.9997, 0.5965], ["N", 0.162, 0.1641, 0.6007], ["N", 0.3342, 0.502, 0.5997], ["N", 0.4973, 0.8358, 0.6005], ["N", 0.4957, 0.3263, 0.6028], ["N", 0.6675, 0.6628, 0.6007], ["N", 0.8317, 0.9977, 0.6002], ["N", 0.668, 0.1684, 0.6004], ["N", 0.8331, 0.4973, 0.5991], ["N", 0.9962, 0.8348, 0.6018], ["N", 0.9979, 0.329, 0.5998], ["Ga", 0.1678, 0.6688, 0.5582], ["Ga", 0.3345, 0.9997, 0.5556], ["Ga", 0.1651, 0.1658, 0.5578], ["Ga", 0.3336, 0.5007, 0.5574], ["Ga", 0.4986, 0.834, 0.5577], ["Ga", 0.4998, 0.3321, 0.5584], ["Ga", 0.6674, 0.6659, 0.5577], ["Ga", 0.8342, 0.0005, 0.5577], ["Ga", 0.6668, 0.167, 0.5579], ["Ga", 0.833, 0.4996, 0.5573], ["Ga", 0.9989, 0.8338, 0.5583], ["Ga", 0.9991, 0.332, 0.5574], ["N", 0.0, 0.5, 0.5435], ["N", 0.1667, 0.8333, 0.5435], ["N", 0.0, 0.0, 0.5435], ["N", 0.1667, 0.3333, 0.5435], ["N", 0.3333, 0.6667, 0.5435], ["N", 0.3333, 0.1667, 0.5435], ["N", 0.5, 0.5, 0.5435], ["N", 0.6667, 0.8333, 0.5435], ["N", 0.5, 0.0, 0.5435], ["N", 0.6667, 0.3333, 0.5435], ["N", 0.8333, 0.6667, 0.5435], ["N", 0.8333, 0.1667, 0.5435], ["Ga", 0.0, 0.5, 0.5006], ["Ga", 0.1667, 0.8333, 0.5006], ["Ga", 0.0, 0.0, 0.5006], ["Ga", 0.1667, 0.3333, 0.5006], ["Ga", 0.3333, 0.6667, 0.5006], ["Ga", 0.3333, 0.1667, 0.5006], ["Ga", 0.5, 0.5, 0.5006], ["Ga", 0.6667, 0.8333, 0.5006], ["Ga", 0.5, 0.0, 0.5006], ["Ga", 0.6667, 0.3333, 0.5006], ["Ga", 0.8333, 0.6667, 0.5006], ["Ga", 0.8333, 0.1667, 0.5006], ["N", 0.1667, 0.6667, 0.4866], ["N", 0.3333, 1.0, 0.4866], ["N", 0.1667, 0.1667, 0.4866], ["N", 0.3333, 0.5, 0.4866], ["N", 0.5, 0.8333, 0.4866], ["N", 0.5, 0.3333, 0.4866], ["N", 0.6667, 0.6667, 0.4866], ["N", 0.8333, 1.0, 0.4866], ["N", 0.6667, 0.1667, 0.4866], ["N", 0.8333, 0.5, 0.4866], ["N", 0.0, 0.8333, 0.4866], ["N", 1.0, 0.3333, 0.4866], ["Ga", 0.1667, 0.6667, 0.4438], ["Ga", 0.3333, 1.0, 0.4438], ["Ga", 0.1667, 0.1667, 0.4438], ["Ga", 0.3333, 0.5, 0.4438], ["Ga", 0.5, 0.8333, 0.4438], ["Ga", 0.5, 0.3333, 0.4438], ["Ga", 0.6667, 0.6667, 0.4438], ["Ga", 0.8333, 1.0, 0.4438], ["Ga", 0.6667, 0.1667, 0.4438], ["Ga", 0.8333, 0.5, 0.4438], ["Ga", 0.0, 0.8333, 0.4438], ["Ga", 1.0, 0.3333, 0.4438], ["N", 0.0, 0.5, 0.4298], ["N", 0.1667, 0.8333, 0.4298], ["N", 0.0, 0.0, 0.4298], ["N", 0.1667, 0.3333, 0.4298], ["N", 0.3333, 0.6667, 0.4298], ["N", 0.3333, 0.1667, 0.4298], ["N", 0.5, 0.5, 0.4298], ["N", 0.6667, 0.8333, 0.4298], ["N", 0.5, 0.0, 0.4298], ["N", 0.6667, 0.3333, 0.4298], ["N", 0.8333, 0.6667, 0.4298], ["N", 0.8333, 0.1667, 0.4298], ["Ga", 0.0, 0.5, 0.3869], ["Ga", 0.1667, 0.8333, 0.3869], ["Ga", 0.0, 0.0, 0.3869], ["Ga", 0.1667, 0.3333, 0.3869], ["Ga", 0.3333, 0.6667, 0.3869], ["Ga", 0.3333, 0.1667, 0.3869], ["Ga", 0.5, 0.5, 0.3869], ["Ga", 0.6667, 0.8333, 0.3869], ["Ga", 0.5, 0.0, 0.3869], ["Ga", 0.6667, 0.3333, 0.3869], ["Ga", 0.8333, 0.6667, 0.3869], ["Ga", 0.8333, 0.1667, 0.3869], ["N", 0.1667, 0.6667, 0.3729], ["N", 0.3333, 1.0, 0.3729], ["N", 0.1667, 0.1667, 0.3729], ["N", 0.3333, 0.5, 0.3729], ["N", 0.5, 0.8333, 0.3729], ["N", 0.5, 0.3333, 0.3729], ["N", 0.6667, 0.6667, 0.3729], ["N", 0.8333, 1.0, 0.3729], ["N", 0.6667, 0.1667, 0.3729], ["N", 0.8333, 0.5, 0.3729], ["N", 0.0, 0.8333, 0.3729], ["N", 1.0, 0.3333, 0.3729], ["H", 0.3333, 1.0, 0.3506], ["H", 0.1667, 0.1667, 0.3506], ["H", 0.3333, 0.5, 0.3506], ["H", 0.5, 0.8333, 0.3506], ["H", 0.6667, 0.6667, 0.3506], ["H", 0.6667, 0.1667, 0.3506], ["H", 0.8333, 0.5, 0.3506], ["H", 0.0, 0.8333, 0.3506], ["H", 1.0, 0.3333, 0.3506], ["Ga", 0.0002, 0.4997, 0.0002], ["Ga", 0.1675, 0.8354, 0.0026], ["Ga", 0.0024, 0.9987, 0.9997], ["Ga", 0.1678, 0.3334, 0.9999], ["Ga", 0.3367, 0.6732, 0.9978], ["Ga", 0.3328, 0.164, 0.0], ["Ga", 0.5041, 0.501, 0.0009], ["Ga", 0.6628, 0.8305, 0.001], ["Ga", 0.501, 0.0011, 0.0004], ["Ga", 0.6633, 0.3298, 0.9997], ["Ga", 0.8339, 0.6721, 0.0012], ["Ga", 0.8345, 0.1686, 0.0004], ["N", 0.1678, 0.6659, 0.0136], ["N", 0.3353, 0.0012, 0.0151], ["N", 0.1684, 0.1679, 0.0135], ["N", 0.3353, 0.5037, 0.012], ["N", 0.4983, 0.8342, 0.0149], ["N", 0.498, 0.3312, 0.0142], ["N", 0.6661, 0.6664, 0.0155], ["N", 0.8348, 0.0006, 0.0132], ["N", 0.6686, 0.1674, 0.0145], ["N", 0.8317, 0.5001, 0.0123], ["N", 0.0015, 0.8344, 0.0157], ["N", 0.0028, 0.3353, 0.0146], ["Ga", 0.1674, 0.6664, 0.0566], ["Ga", 0.3342, 0.0006, 0.0572], ["Ga", 0.167, 0.1667, 0.0566], ["Ga", 0.3336, 0.5012, 0.056], ["Ga", 0.4994, 0.8333, 0.057], ["Ga", 0.4996, 0.3327, 0.0568], ["Ga", 0.6666, 0.6668, 0.0575], ["Ga", 0.8337, 0.0002, 0.0563], ["Ga", 0.6668, 0.1665, 0.0569], ["Ga", 0.8329, 0.4999, 0.0562], ["Ga", 0.0001, 0.8338, 0.0575], ["Ga", 0.0004, 0.3335, 0.057], ["N", 0.0, 0.5, 0.0709], ["N", 0.1667, 0.8333, 0.0709], ["N", 0.0, 0.0, 0.0709], ["N", 0.1667, 0.3333, 0.0709], ["N", 0.3333, 0.6667, 0.0709], ["N", 0.3333, 0.1667, 0.0709], ["N", 0.5, 0.5, 0.0709], ["N", 0.6667, 0.8333, 0.0709], ["N", 0.5, 0.0, 0.0709], ["N", 0.6667, 0.3333, 0.0709], ["N", 0.8333, 0.6667, 0.0709], ["N", 0.8333, 0.1667, 0.0709], ["Ga", 0.0, 0.5, 0.1137], ["Ga", 0.1667, 0.8333, 0.1137], ["Ga", 0.0, 0.0, 0.1137], ["Ga", 0.1667, 0.3333, 0.1137], ["Ga", 0.3333, 0.6667, 0.1137], ["Ga", 0.3333, 0.1667, 0.1137], ["Ga", 0.5, 0.5, 0.1137], ["Ga", 0.6667, 0.8333, 0.1137], ["Ga", 0.5, 0.0, 0.1137], ["Ga", 0.6667, 0.3333, 0.1137], ["Ga", 0.8333, 0.6667, 0.1137], ["Ga", 0.8333, 0.1667, 0.1137], ["N", 0.1667, 0.6667, 0.1278], ["N", 0.3333, 1.0, 0.1278], ["N", 0.1667, 0.1667, 0.1278], ["N", 0.3333, 0.5, 0.1278], ["N", 0.5, 0.8333, 0.1278], ["N", 0.5, 0.3333, 0.1278], ["N", 0.6667, 0.6667, 0.1278], ["N", 0.8333, 1.0, 0.1278], ["N", 0.6667, 0.1667, 0.1278], ["N", 0.8333, 0.5, 0.1278], ["N", 0.0, 0.8333, 0.1278], ["N", 1.0, 0.3333, 0.1278], ["Ga", 0.1667, 0.6667, 0.1706], ["Ga", 0.3333, 1.0, 0.1706], ["Ga", 0.1667, 0.1667, 0.1706], ["Ga", 0.3333, 0.5, 0.1706], ["Ga", 0.5, 0.8333, 0.1706], ["Ga", 0.5, 0.3333, 0.1706], ["Ga", 0.6667, 0.6667, 0.1706], ["Ga", 0.8333, 1.0, 0.1706], ["Ga", 0.6667, 0.1667, 0.1706], ["Ga", 0.8333, 0.5, 0.1706], ["Ga", 0.0, 0.8333, 0.1706], ["Ga", 1.0, 0.3333, 0.1706], ["N", 0.0, 0.5, 0.1846], ["N", 0.1667, 0.8333, 0.1846], ["N", 0.0, 0.0, 0.1846], ["N", 0.1667, 0.3333, 0.1846], ["N", 0.3333, 0.6667, 0.1846], ["N", 0.3333, 0.1667, 0.1846], ["N", 0.5, 0.5, 0.1846], ["N", 0.6667, 0.8333, 0.1846], ["N", 0.5, 0.0, 0.1846], ["N", 0.6667, 0.3333, 0.1846], ["N", 0.8333, 0.6667, 0.1846], ["N", 0.8333, 0.1667, 0.1846], ["Ga", 0.0, 0.5, 0.2275], ["Ga", 0.1667, 0.8333, 0.2275], ["Ga", 0.0, 0.0, 0.2275], ["Ga", 0.1667, 0.3333, 0.2275], ["Ga", 0.3333, 0.6667, 0.2275], ["Ga", 0.3333, 0.1667, 0.2275], ["Ga", 0.5, 0.5, 0.2275], ["Ga", 0.6667, 0.8333, 0.2275], ["Ga", 0.5, 0.0, 0.2275], ["Ga", 0.6667, 0.3333, 0.2275], ["Ga", 0.8333, 0.6667, 0.2275], ["Ga", 0.8333, 0.1667, 0.2275], ["N", 0.1667, 0.6667, 0.2415], ["N", 0.3333, 1.0, 0.2415], ["N", 0.1667, 0.1667, 0.2415], ["N", 0.3333, 0.5, 0.2415], ["N", 0.5, 0.8333, 0.2415], ["N", 0.5, 0.3333, 0.2415], ["N", 0.6667, 0.6667, 0.2415], ["N", 0.8333, 1.0, 0.2415], ["N", 0.6667, 0.1667, 0.2415], ["N", 0.8333, 0.5, 0.2415], ["N", 0.0, 0.8333, 0.2415], ["N", 1.0, 0.3333, 0.2415], ["H", 0.3333, 1.0, 0.2638], ["H", 0.1667, 0.1667, 0.2638], ["H", 0.3333, 0.5, 0.2638], ["H", 0.5, 0.8333, 0.2638], ["H", 0.6667, 0.6667, 0.2638], ["H", 0.6667, 0.1667, 0.2638], ["H", 0.8333, 0.5, 0.2638], ["H", 0.0, 0.8333, 0.2638], ["H", 1.0, 0.3333, 0.2638], ["O", 0.6252, 0.7488, 0.8266], ["O", 0.0607, 0.0777, 0.7651], ["N", 0.0189, 0.4872, 0.653], ["Ta", 0.5508, 0.4992, 0.9218], ["O", 0.3543, 0.2743, 0.7542], ["O", 0.9514, 0.619, 0.863], ["O", 0.3997, 0.7837, 0.8986], ["Ta", 0.3057, 0.533, 0.8181], ["N", 0.4846, 0.1102, 0.713], ["O", 0.6147, 0.3007, 0.754], ["N", 0.6421, 0.8211, 0.9603], ["O", 0.908, 0.1225, 0.8195], ["Ta", 0.3445, 0.989, 0.8108], ["O", 0.6619, 0.4301, 0.8189], ["O", 0.3048, 0.033, 0.9095], ["O", 0.2508, 0.8461, 0.8406], ["O", 0.9575, 0.0135, 0.6579], ["N", 0.3416, 0.6455, 0.6573], ["O", 0.8557, 0.6264, 0.654], ["Ta", 0.7471, 0.6601, 0.7271], ["O", 0.013, 0.9864, 0.9598], ["Ta", 0.3065, 0.5918, 0.8864], ["Ta", 0.7984, 0.9205, 0.8312], ["O", 0.1849, 0.4953, 0.7501], ["N", 0.4348, 0.5406, 0.7875], ["Ta", 0.0414, 0.8937, 0.7803], ["Mg", 0.089, 0.7306, 0.721], ["O", 0.9301, 0.2254, 0.9042], ["O", 0.8808, 0.6205, 0.7108], ["Mg", 0.1535, 0.673, 0.938], ["Ta", 0.528, 0.9912, 0.7394], ["O", 0.0073, 0.746, 0.808], ["Ta", 0.9593, 0.2898, 0.8007], ["O", 0.9007, 0.8714, 0.8528], ["Ta", 0.5195, 0.8656, 0.9377], ["O", 0.7082, 0.3448, 0.6558], ["Ta", 0.7763, 0.9694, 0.6784], ["O", 0.4003, 0.8011, 0.7369], ["Ta", 0.3322, 0.0355, 0.6799], ["O", 0.3886, 0.5739, 0.7107], ["O", 0.1517, 0.3264, 0.9587], ["O", 0.3064, 0.679, 0.793], ["Ta", 0.7473, 0.4149, 0.7792], ["O", 0.1301, 0.8367, 0.7558], ["Ta", 0.3652, 0.6237, 0.7552], ["O", 0.0165, 0.4978, 0.9591], ["Ta", 0.4846, 0.1582, 0.936], ["O", 0.8609, 0.2107, 0.9608], ["O", 0.2207, 0.0101, 0.6429], ["Ta", 0.9781, 0.3742, 0.7306], ["O", 0.1627, 0.8332, 0.9625], ["O", 0.9689, 0.9187, 0.9101], ["O", 0.4474, 0.0059, 0.7756], ["Mg", 0.2225, 0.225, 0.7861], ["O", 0.6947, 0.7595, 0.6975], ["O", 0.0846, 0.7729, 0.9115], ["O", 0.5577, 0.0685, 0.9047], ["Ta", 0.7438, 0.1103, 0.8902], ["Ta", 0.0144, 0.3397, 0.9391], ["Mg", 0.1157, 0.1808, 0.6838], ["O", 0.8339, 0.7179, 0.9628], ["O", 0.4024, 0.525, 0.9114], ["Ta", 0.8005, 0.8252, 0.9362], ["N", 0.4697, 0.1143, 0.8394], ["O", 0.5065, 0.5114, 0.6549], ["O", 0.7864, 0.1186, 0.6545], ["O", 0.0002, 0.4796, 0.8159], ["Ta", 0.8722, 0.0173, 0.7539], ["N", 0.8302, 0.878, 0.7901], ["Ta", 0.1681, 0.4919, 0.6754], ["O", 0.2141, 0.6064, 0.8516], ["Ta", 0.5026, 0.6459, 0.6772], ["N", 0.504, 0.0048, 0.9587], ["O", 0.2062, 0.8649, 0.693], ["N", 0.1606, 0.3538, 0.8089], ["O", 0.1453, 0.5079, 0.9106], ["O", 0.382, 0.5255, 0.8559], ["Mg", 0.9148, 0.7507, 0.884], ["O", 0.5251, 0.3232, 0.9102], ["O", 0.483, 0.0492, 0.6534], ["O", 0.7117, 0.0075, 0.8568], ["Mg", 0.6597, 0.1676, 0.6797], ["O", 0.6903, 0.0072, 0.7573], ["Ta", 0.8718, 0.4884, 0.6775], ["O", 0.8998, 0.0454, 0.712], ["O", 0.347, 0.7115, 0.9569], ["O", 0.707, 0.9466, 0.9142], ["N", 0.753, 0.2591, 0.8049], ["O", 0.3259, 0.1313, 0.9593], ["Ta", 0.1324, 0.9379, 0.9323], ["O", 0.8939, 0.842, 0.7404], ["O", 0.0796, 0.5598, 0.7056], ["N", 0.9407, 0.227, 0.7606], ["Ta", 0.6568, 0.2743, 0.8371], ["O", 0.6374, 0.9864, 0.7006], ["N", 0.825, 0.3279, 0.7052], ["Ta", 0.6425, 0.6756, 0.7879], ["O", 0.0931, 0.3321, 0.7039], ["O", 0.1724, 0.341, 0.6533], ["Mg", 0.3777, 0.9651, 0.8764], ["O", 0.6372, 0.8201, 0.6519], ["O", 0.7506, 0.2746, 0.8718], ["Ta", 0.4572, 0.2802, 0.7235], ["O", 0.9199, 0.4674, 0.7606], ["N", 0.7363, 0.5884, 0.7692], ["O", 0.6033, 0.7241, 0.7514], ["N", 0.311, 0.1931, 0.693], ["O", 0.5875, 0.4778, 0.7143], ["N", 0.7164, 0.6673, 0.9096], ["Ta", 0.0708, 0.6541, 0.8338], ["O", 0.5329, 0.4946, 0.9614], ["O", 0.623, 0.2897, 0.9604], ["N", 0.2083, 0.0373, 0.8025]]}, "definitions": "The barrier for holes is the channel's valence edge less the insulator's, and that for electrons is the insulator's conduction edge less the channel's. By our own rule, the glass's valence edge passes over one filled level for every 20 anions, which in oxides usually puts it 0.2 to 0.7 eV under the highest, and with nitrogen can put it further. Its conduction edge passes over up to as many empty levels that are spread over fewer than ten atoms.", "run_times": ["r²SCAN and HSE06 on the channel's crystal (4 atoms): 11 s on 16 vCPUs (Intel Xeon).", "melt, quench and vibrations of the glass with PET-MAD, 6 runs (105 atoms): 1,422 to 2,024 s each on 4 vCPUs (AMD EPYC).", "r²SCAN relaxation of the glass in the DFT code, 6 runs (105 atoms): 217 to 990 s each on 16 vCPUs (Intel Xeon).", "levels of the glass in the DFT code, once with HSE06 and twice with dielectric-dependent PBE0, 6 runs (105 atoms): 327 to 1,261 s each on 16 vCPUs (Intel Xeon).", "melt and quench of the insulator on the channel with PET-MAD, 10 runs (281 atoms): 540 to 1,543 s each on 16 vCPUs (AMD EPYC, Intel Xeon).", "r²SCAN relaxation of the stack in the DFT code, 10 runs (371 atoms): 435 to 1,227 s each on 16 vCPUs (Intel Xeon)."]}